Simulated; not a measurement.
{"formula": "Rh5Ir", "space_group": "P4/mmm", "property": "electric field gradients and quadrupole couplings", "method": {"name": "r²SCAN", "program": "dft", "known_error": "These runs use's own PAW data, which differ from the ground state's."}, "notes": ["The gradients are for atoms at rest. Vzz is the tensor's principal value of largest size. A coupling is the size of eQVzz/h, for the isotope's tabulated quadrupole moment Q (Stone, IAEA, INDC(NDS)-0833, 2021). A site's number counts its element's sites in the structure's order.", "Spin–orbit coupling is left out, which can move the gradients at and beside Ir. In our tests it moved some heavy elements' by next to nothing, and Bi's in Bi₂Se₃ by over half."], "caution": "Some of these results are doubtful; see the notes after them.", "structure": {"cell": {"a": 2.692, "c": 11.423}, "sites": [["Rh", "1a", 0, 0, 0], ["Rh", "2g", 0, 0, 0.3339], ["Rh", "2h", 0.5, 0.5, 0.1654], ["Ir", "1d", 0.5, 0.5, 0.5]], "relaxed_in": "r²SCAN", "starting_structure": "a calculated one from the Alexandria database"}, "values": {"sites": {"Rh1": {"Vzz_1e21_V_per_m2": null}, "Rh2": {"Vzz_1e21_V_per_m2": -0.29, "asymmetry": 0.0}, "Rh3": {"Vzz_1e21_V_per_m2": 0.01}, "Ir": {"Vzz_1e21_V_per_m2": 1.45, "asymmetry": 0.0, "Vzz_axis": "along c", "isotope": "191Ir", "quadrupole_coupling_size_MHz": 28.5, "highest_NQR_line_MHz": 14.3}}}, "ground_state": {"method": "r²SCAN", "program": "dft", "energy_above_hull_meV_per_atom": 7, "magnetic_order": "none"}, "notes_on_the_results": {"notes": ["In 10²¹ V/m², Vzz comes out as +0.07 (asymmetry 0.00) at Rh1. That isn't given as a value, since it changes much with the k-points.", "By Löwdin's projections in the DFT code, Ir's d orbitals hold 7.82 electrons, and dxy + dx²−y² − (dxz + dyz)/2 − dz² is −0.01, with z along the axis of Vzz. These counts move charge from anions to cations, so they compare only between sites with like neighbours, and to about 0.03 electron. A positive imbalance makes Vzz more positive, but uneven p orbitals, which aren't counted, often outweigh it.", "The gradient at Ir is less sure than the known error says.", "At Rh2 and Rh3, a coarser mesh of k-points may change the gradient by up to a quarter, or by 0.04 × 10²¹ V/m² where it is small.", "At Rh3 the asymmetry comes out as 0.00. Only Vzz is given as a value, and it shows only that the gradient is near zero, since in a metal so small a one may be mostly the k-mesh's noise."]}, "run_times": {"this_property": ["r²SCAN single point with electric field gradients (6 atoms, 4,500 k-points): 41 s on 4 vCPUs (Intel Xeon).", "r²SCAN single point with electric field gradients on a coarser k-mesh as a check (6 atoms, 2,312 k-points): 20 s on 4 vCPUs (Intel Xeon).", "r²SCAN single point (6 atoms, 972 k-points): 21 s on 4 vCPUs (Intel Xeon).", "Together these used 5.5 vCPU-minutes."]}}